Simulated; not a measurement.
{"formula": "CuInTe2", "space_group": "P-4m2", "property": "quasiparticle band gap", "method": {"name": "G₀W₀ from r²SCAN with the DFT code's correction for the incomplete basis, without phonons or spin–orbit coupling, but for the values that name the coupling", "program": "The DFT code, with the basis correction from", "known_error": "In our tests on 40 compounds of Cu, G₀W₀ from r²SCAN with the basis correction and the self-energy's diagonal alone missed 26 measured band gaps by 0.3 eV on average (by 14% in the median) and by 0.8 at worst, and was too wide in 6 and too narrow in 20. It lay from 0.19 eV below to 0.78 eV above the 14 measured optical gaps, which excitons can lower, and differed from them by 7% in the median. Spin–orbit coupling was included in those tests."}, "notes": ["For the gap with spin–orbit coupling, each band edge is moved as the coupling moves it in r²SCAN.", "The remaining notes are on the crystal's structure and ground state.", "The ground state's two gaps alone don't show whether spin–orbit coupling has inverted the bands."], "values": {"band_gap_eV": 0.83, "gap_type": "direct", "valence_top_at": "Γ", "conduction_bottom_at": "Γ", "least_direct_gap_eV": 0.83, "numerical_error_eV": 0.25, "quasiparticle_weight_at_valence_top": 0.7, "quasiparticle_weight_at_conduction_bottom": 0.75, "gap_between_the_same_states_in_r²SCAN_eV": 0.36, "gap_between_the_same_states_with_bare_exchange_eV": 6.8, "band_gap_with_spin_orbit_eV": 0.66, "least_direct_gap_with_spin_orbit_eV": 0.66}, "measured": ["Measured on CuInTe2 (chalcopyrite, I-42d): band gap 0.96 eV (300 K).", "Measured on InCuTe2 (I-42d): band gap 1.06 eV.", "Measured on CuInTe2 (chalcopyrite, I-42d): band gap 0.95 eV (298 K).", "Measured on CuInTe2 (I-42d): band gap 0.95 eV."], "structure": {"cell": {"a": 4.39, "c": 6.194}, "sites": [["Cu", "1a", 0, 0, 0], ["In", "1c", 0.5, 0.5, 0.5], ["Te", "2g", 0, 0.5, 0.217]], "relaxed_in": "r²SCAN+rVV10", "starting_structure": "a calculated one from the Materials Project"}, "ground_state": {"method": "r²SCAN+rVV10", "program": "dft", "energy_above_hull_meV_per_atom": 0, "band_gap_eV": 0.34, "band_gap_with_spin_orbit_eV": 0.17, "magnetic_order": "none"}, "notes_on_the_results": {"notes": ["G₀W₀ starts from r²SCAN without rVV10, whose gap on this structure is 0.36 eV.", "On 256 k-points, with the screening and the empty bands cut off at 100 eV, G₀W₀'s gap is an unconverged 0.56 eV between the final edge states. Extrapolating the mesh, from 108 and 256 points, changes that by +0.03 eV. The DFT code's own correction for the incomplete basis, taken from two further runs on that finer mesh, one without it and one with it and with the program's own choice of bands and screening cutoff, changes it by +0.23 eV. The numerical error is about ±0.25 eV, mostly from the basis. The basis's share of that error isn't measured for this crystal, but is taken as 40% of the correction, and at least 0.25 eV.", "The compact d levels of Cu converge very slowly with the basis in GW, so where they form a band edge, the gap rests on the DFT code's correction for that basis, and may be off by a few tenths of an eV.", "With the coupling, r²SCAN's least direct gap is 0.19 eV. Its bands are taken not to be inverted, since the states on the gap's two sides don't exchange their weights on the elements.", "As is usual, this G₀W₀ takes only the self-energy's diagonal, and linearises the quasiparticle equation. The weights Z are from the runs without the basis correction.", "The DFT code gives the quasiparticle levels and their correction for the basis, and our own scripts extrapolate them in k-points and interpolate them onto a denser mesh of k-points."]}, "run_times": {"this_property": ["G₀W₀@r²SCAN quasiparticle energies with their ground state, 2 runs (4 atoms, 303 bands, 100 eV screening cutoff): 22 s (64 k-points) and 44 s (108 k-points) on 4 vCPUs (AMD EPYC).", "G₀W₀@r²SCAN quasiparticle energies with their ground state (4 atoms, 256 k-points, 303 bands, 100 eV screening cutoff): 41 s on 16 vCPUs (AMD EPYC).", "r²SCAN+rVV10 single point with band energies, 2 runs (4 atoms, 245 k-points): 9 s (bands at 24 k-points) and 9 s (bands at 22 k-points) on 4 vCPUs (AMD EPYC).", "G₀W₀@r²SCAN quasiparticle energies without the basis correction, with their ground state (4 atoms, 256 k-points, 303 bands, 100 eV screening cutoff): 1.8 min on 4 vCPUs (Intel Xeon).", "G₀W₀@r²SCAN quasiparticle energies with the basis correction, with their ground state (4 atoms, 256 k-points, 193 bands, 100 eV screening cutoff): 2.1 min on 4 vCPUs (Intel Xeon).", "r²SCAN single point, 2 runs (4 atoms): 5 s (72 k-points) and 8 s (288 k-points) on 4 vCPUs (AMD EPYC).", "r²SCAN single point with band energies, 3 runs (4 atoms, 245 k-points): from 6 s (bands at 3 k-points) to 13 s (bands at 100 k-points) on 4 vCPUs (AMD EPYC), summing to 26 s.", "r²SCAN+SOC single point with band energies (4 atoms, 108 k-points, with a search for the band edges over many further k-points): 11 s on 16 vCPUs (AMD EPYC).", "r²SCAN+SOC single point with band energies (4 atoms, 108 k-points, bands at 7 k-points): 15 s on 4 vCPUs (AMD EPYC).", "r²SCAN single point with band energies (4 atoms, 108 k-points, bands at 7 k-points): 7 s on 4 vCPUs (AMD EPYC).", "Together these used 39 vCPU-minutes."]}}